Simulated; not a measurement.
{"formula": "NaLiRuO3", "space_group": "C2/m", "property": "Bader charges", "method": {"name": "r²SCAN, with Bader's analysis of the density", "program": "our DFT code", "known_error": "In our tests on over 100 crystals, our DFT code's and VASP's mean charges of an element differed by 0.01 e in the median, and by about 0.3 e at most, in perchlorates, where our DFT code's match a calculation with all the electrons."}, "notes": ["A Bader charge is not an oxidation state: in a salt it's usually smaller, and in an alloy it also counts how the atoms share the space.", "Our own script averages the atoms' charges, and gives any maximum of the density on a bond between two like atoms of a non-metal or metalloid to those atoms.", "The remaining notes are on the crystal's structure and ground state.", "r²SCAN can choose the wrong magnetic order, or give one to a crystal that really has none."], "caution": "The crystal's structure or ground state is in some doubt; see the notes after the results.", "values": {"mean_charges_e": {"Na": 0.87, "Li": 0.91, "Ru": 1.78, "O": -1.18}, "mean_basin_volumes_Å3": {"Na": 7.2, "Li": 3.2, "Ru": 11.0, "O": 13.2}}, "structure": {"cell": {"a": 5.217, "b": 9.211, "c": 5.326, "beta": 107.59}, "sites": [["Na", "4g", 0, 0.3419, 0], ["Li", "2a", 0, 0, 0], ["Li", "2d", 0, 0.5, 0.5], ["Ru", "4h", 0, 0.1651, 0.5], ["O", "4i", 0.2027, 0, 0.7221], ["O", "8j", 0.2487, 0.329, 0.7081]], "relaxed_in": "r²SCAN", "starting_structure": "a calculated one, made by putting other elements into a structure from the Materials Project or the Crystallography Open Database and relaxing it with the learned potential PET-OMat"}, "ground_state": {"method": "r²SCAN", "program": "our DFT code", "energy_above_hull_meV_per_atom": 6, "magnetic_order": "antiferromagnetic"}, "notes_on_the_results": {"notes": ["The remaining notes are on the crystal's structure and ground state.", "Without a U, the gap in r²SCAN of a compound with moments on an open d shell can be several times too narrow.", "The ground state leaves out spin–orbit coupling, which is strong on Ru, and can change or remove the moments, and with them the order and any gap."]}, "run_times": {"this_property": ["Our DFT code, r²SCAN single point with Bader charges (24 atoms, 144 k-points, spin-polarised): 37 s on 16 vCPUs (Intel Xeon)."]}}